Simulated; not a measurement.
{"formula": "Ca4Ga3Al", "space_group": "Pmm2", "property": "plasma frequency and Fermi velocity", "method": {"name": "r²SCAN", "program": "The DFT code and BoltzTraP2 26.3.1", "known_error": "In our tests on 28 metals, its plasma frequencies missed the measured ones by 13% in the median and were mostly too high, most of all in the magnets Fe and FeSn, at 1.7 and 2.6 times the measured."}, "notes": ["BoltzTraP2 interpolated the bands from 448 irreducible k-points. The sums over the Fermi surface are at 300 K, without spin–orbit coupling. The plasma frequency is Drude's, unscreened. All electrons are taken to have one mean free path λ, which isn't calculated. Correlations that make electrons heavier are left out."], "structure": {"cell": {"a": 4.124, "b": 4.393, "c": 11.569}, "sites": [["Ca", "1a", 0, 0, 0], ["Ca", "1b", 0, 0.5, 0.3], ["Ca", "1c", 0.5, 0, 0.5052], ["Ca", "1d", 0.5, 0.5, 0.7915], ["Ga", "1a", 0, 0, 0.7149], ["Ga", "1b", 0, 0.5, 0.5824], ["Ga", "1c", 0.5, 0, 0.2164], ["Al", "1d", 0.5, 0.5, 0.088]], "relaxed_in": "r²SCAN", "starting_structure": "a calculated one from the Alexandria database"}, "values": {"plasma_frequency_eV": 4.05, "rms_fermi_velocity_1e5_m_per_s": 6.07, "resistivity_times_mean_free_path_1e-16_ohm_m2": 19.5, "lowest_plasma_frequency_eV": 2.11, "highest_plasma_frequency_eV": 6.06, "resistivity_times_mean_free_path_along_best_axis_1e-16_ohm_m2": 9.66, "resistivity_times_mean_free_path_along_worst_axis_1e-16_ohm_m2": 47.3}, "ground_state": {"method": "r²SCAN", "program": "dft", "energy_above_hull_meV_per_atom": 18, "magnetic_order": "none"}, "notes_on_the_results": {"notes": ["The plasma frequency is 6.06 eV along a, 2.83 along b and 2.11 along c, with a root mean square of 4.05. On their own k-mesh, these sums have 0.45 states per eV and atom at the Fermi level.", "The resistivity times λ is 9.66 × 10⁻¹⁶ Ω m² along a, 34.2 along b and 47.3 along c, with a harmonic mean of 19.5."]}, "run_times": {"this_property": ["r²SCAN single point with band energies (8 atoms, 240 k-points, bands at 72 k-points): 31 s on 4 vCPUs (AMD EPYC).", "r²SCAN single point with band energies, 4 runs (8 atoms, 240 k-points): from 11 s (bands at 180 k-points) to 19 s (bands at 320 k-points) on 16 vCPUs (AMD EPYC), summing to 62 s.", "BoltzTraP2, band interpolation and Boltzmann transport, 3 runs (8 atoms): from 3 s (5 bands, 72 irreducible k-points) to 4 s (6 bands, 448 irreducible k-points) on 4 vCPUs (AMD EPYC), summing to 10 s.", "Together these used 19 vCPU-minutes."]}}